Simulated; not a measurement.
{"formula": "SrMgCdCl6", "space_group": "P-31c", "property": "band gap", "method": {"name": "HSE06, without phonons or spin–orbit coupling, but for the values that name the coupling", "program": "dft"}, "structure": {"cell": {"a": 6.59, "c": 12.415}, "sites": [["Sr", "2b", 0, 0, 0], ["Mg", "2c", "1/3", "2/3", 0.25], ["Cd", "2d", "2/3", "1/3", 0.25], ["Cl", "12i", 0.0138, 0.367, 0.1336]], "relaxed_in": "r²SCAN+rVV10", "starting_structure": "a calculated one from the Alexandria database"}, "values": {"band_gap_eV": 5.86, "gap_type": "direct", "valence_top_at": "Γ", "conduction_bottom_at": "Γ", "least_direct_gap_eV": 5.86, "band_gap_with_spin_orbit_eV": 5.84}, "ground_state": {"method": "r²SCAN+rVV10", "program": "dft", "energy_above_hull_meV_per_atom": 24, "band_gap_eV": 5.07, "magnetic_order": "none"}, "notes_on_the_results": {"notes": ["The gap with spin–orbit coupling is HSE06's, less the 0.02 eV that the coupling takes from the gap in r²SCAN on this structure."], "on_the_method": {"known_error": "In our tests on ten ionic halides to which it gave 4 to 6 eV, HSE06 was 1.1 to 2.6 eV narrower than the measured band gap."}}, "run_times": {"this_property": ["HSE06 single point with band energies (18 atoms, 12 k-points, bands at 3 k-points): 42 s on 16 vCPUs (Intel Xeon).", "r²SCAN single point, 2 runs (18 atoms): 12 s (32 k-points) and 18 s (108 k-points) on 4 vCPUs (Intel Xeon).", "r²SCAN single point with band energies (18 atoms, 32 k-points, bands at 30 k-points): 16 s on 16 vCPUs (Intel Xeon).", "r²SCAN single point with band energies (18 atoms, 32 k-points, bands at 3 k-points): 16 s on 4 vCPUs (Intel Xeon).", "r²SCAN+SOC single point with band energies (18 atoms, 32 k-points, with a search for the band edges over many further k-points): 25 s on 16 vCPUs (Intel Xeon).", "Together these used 25 vCPU-minutes.", "Of these, the runs added for a study of the band edges with spin–orbit coupling (methods run: r²SCAN, r²SCAN+SOC) used 14 vCPU-minutes.", "A calculation may also rest on runs that weren't added for it."]}}